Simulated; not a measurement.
{"formula": "Y4C7", "space_group": "P2_1/c", "property": "phonon spectrum", "method": {"name": "harmonic phonons by finite displacements in r²SCAN", "program": "The DFT code for the forces and phonopy 4.13 for the interpolation, with our own scripts for the force constants and sums", "known_error": "In our tests on crystals that r²SCAN makes metals without moments, the entropy at 298 K was typically 2% from the measured one and at worst 13% too low (13 crystals), the highest optical frequency at Γ, without any longitudinal shift, typically 4% and at worst 14% (14), and the zone's boundary wasn't tested."}, "notes": ["The force constants are from frozen waves at 10 distinct wavevectors, on a superlattice that is at least 12 Å across.", "The k-mesh stands for a supercell 44 Å across, and not the 48 or more that we aim at in a metal, to keep within our limits on one calculation's memory and time. The softest waves were calculated again with more k-points.", "The electrons are smeared by 0.15 eV, which weakens any anomaly that comes from the Fermi surface.", "The sums over the modes are given whether or not the crystal survives to each temperature, and leave out anharmonicity, thermal expansion and the electrons' part.", "The k-points can move a metal's low modes far: in our tests a denser mesh raised one by half in one metal, and made a large imaginary one real in another.", "An instability that the Fermi surface causes between the calculated wavevectors could be missed, as could a weak one to a uniform strain.", "The Debye temperature is that of a Debye spectrum with the same mean frequency, and can lie far from the usual one, which rests on the sound waves.", "The dispersion's lines are in the reciprocal axes of the conventional cell, and run from Γ up to the wave that doubles the primitive cell. A point with * is interpolated, which is least sure for the lowest branches, and can make a real mode imaginary.", "Wavevectors q are in the reciprocal axes of the conventional cell."], "caution": "Some of these results are doubtful; see the notes after them.", "structure": {"cell": {"a": 3.712, "b": 13.71, "c": 6.471, "beta": 104.61}, "sites": [["Y", "4e", 0.0542, 0.1632, 0.1605], ["Y", "4e", 0.3675, 0.0553, 0.7397], ["C", "2a", 0, 0, 0], ["C", "4e", 0.2667, 0.6049, 0.0495], ["C", "4e", 0.3805, 0.6964, 0.0472], ["C", "4e", 0.4674, 0.2162, 0.9237]], "relaxed_in": "r²SCAN", "starting_structure": "a calculated one from the Materials Project"}, "values": {"has_imaginary_modes": false, "highest_frequency_cm-1": 1801, "optical_frequencies_at_gamma_cm-1": [55, 82, 86, 102, 106, 116, 117, 123, 131, 138, 138, 139, 152, 167, 172, 181, 184, 188, 190, 219, 229, 241, 245, 245, 247, 248, 271, 274, 276, 290, 300, 308, 312, 313, 340, 349, 352, 353, 376, 423, 426, 428, 454, 467, 473, 511, 537, 602, 602, 608, 609, 684, 684, 684, 685, 1195, 1197, 1197, 1202, 1720, 1727, 1733, 1798], "frequencies_at_zone_boundary_cm-1": {"q = (0, 1/2, 0)": [36, 36, 48, 48, 86, 86, 107, 107, 112, 112, 117, 117, 135, 135, 153, 153, 170, 170, 184, 184, 191, 191, 227, 227, 241, 241, 253, 253, 272, 272, 279, 279, 302, 302, 315, 315, 331, 331, 350, 350, 366, 366, 427, 427, 456, 456, 474, 474, 538, 538, 602, 602, 609, 609, 684, 684, 685, 685, 1196, 1196, 1200, 1200, 1723, 1723, 1791, 1791], "q = (0, 1/2, 1/2)": [70, 70, 97, 97, 99, 99, 111, 111, 120, 120, 121, 121, 140, 140, 145, 145, 166, 166, 190, 190, 196, 196, 209, 209, 244, 244, 252, 252, 279, 279, 281, 281, 294, 294, 310, 310, 337, 337, 352, 352, 380, 380, 422, 422, 457, 457, 462, 462, 529, 529, 608, 608, 609, 609, 684, 684, 685, 685, 1196, 1196, 1199, 1199, 1732, 1732, 1742, 1742], "q = (0, 0, 1/2)": [71, 71, 88, 88, 101, 101, 110, 110, 119, 119, 127, 127, 140, 140, 144, 144, 165, 165, 190, 190, 197, 197, 211, 211, 245, 245, 253, 253, 265, 265, 289, 289, 295, 295, 308, 308, 335, 335, 350, 350, 380, 380, 424, 424, 452, 452, 472, 472, 525, 525, 607, 607, 609, 609, 684, 684, 685, 685, 1195, 1195, 1200, 1200, 1723, 1723, 1747, 1747], "q = (1/2, 0, 1/2)": [111, 111, 125, 125, 128, 128, 131, 131, 142, 142, 151, 151, 158, 158, 163, 163, 173, 173, 203, 203, 212, 212, 226, 226, 267, 267, 285, 285, 287, 287, 309, 309, 328, 328, 331, 331, 354, 354, 367, 367, 387, 387, 424, 424, 455, 455, 472, 472, 496, 496, 608, 608, 610, 610, 686, 686, 687, 687, 1193, 1193, 1198, 1198, 1703, 1703, 1717, 1717], "q = (1/2, 1/2, 1/2)": [115, 115, 117, 117, 130, 130, 136, 136, 143, 143, 149, 149, 160, 160, 163, 163, 172, 172, 206, 206, 211, 211, 222, 222, 274, 274, 281, 281, 288, 288, 312, 312, 317, 317, 338, 338, 351, 351, 368, 368, 386, 386, 424, 424, 456, 456, 472, 472, 497, 497, 608, 608, 610, 610, 686, 686, 687, 687, 1194, 1194, 1197, 1197, 1704, 1704, 1715, 1715], "q = (1/2, 1/2, 0)": [115, 115, 125, 125, 129, 129, 134, 134, 136, 136, 141, 141, 157, 157, 168, 168, 180, 180, 190, 190, 206, 206, 236, 236, 265, 265, 271, 271, 288, 288, 303, 303, 307, 307, 335, 335, 352, 352, 379, 379, 382, 382, 432, 432, 452, 452, 480, 480, 497, 497, 609, 609, 610, 610, 685, 685, 687, 687, 1194, 1194, 1197, 1197, 1709, 1709, 1714, 1714], "q = (1/2, 0, 0)": [115, 118, 119, 125, 130, 130, 133, 134, 136, 139, 141, 143, 145, 149, 163, 177, 181, 183, 187, 197, 201, 214, 217, 253, 258, 259, 264, 276, 283, 287, 299, 300, 308, 315, 336, 336, 343, 361, 374, 378, 383, 388, 407, 452, 452, 458, 475, 483, 483, 503, 608, 609, 609, 610, 684, 686, 686, 687, 1192, 1195, 1196, 1200, 1703, 1707, 1714, 1718]}, "dispersion_cm-1": {"(ζ, 0, 0)": {"ζ = 0": [0, 0, 0, 55, 82, 86, 102, 106, 116, 117, 123, 131, 138, 138, 139, 152, 167, 172, 181, 184, 188, 190, 219, 229, 241, 245, 245, 247, 248, 271, 274, 276, 290, 300, 308, 312, 313, 340, 349, 352, 353, 376, 423, 426, 428, 454, 467, 473, 511, 537, 602, 603, 607, 609, 684, 684, 684, 685, 1195, 1197, 1197, 1202, 1720, 1727, 1733, 1798], "ζ = 1/4*": [74, 79, 97, 98, 112, 117, 121, 132, 133, 136, 141, 143, 149, 149, 161, 166, 171, 182, 182, 185, 194, 202, 211, 220, 254, 257, 263, 265, 268, 283, 283, 289, 304, 306, 317, 330, 341, 360, 361, 369, 384, 401, 419, 431, 445, 450, 461, 478, 499, 516, 607, 608, 608, 610, 684, 685, 686, 687, 1192, 1192, 1197, 1198, 1716, 1716, 1727, 1751], "ζ = 1/2": [115, 118, 119, 125, 130, 130, 133, 134, 136, 139, 141, 143, 145, 149, 163, 177, 181, 183, 187, 197, 201, 214, 217, 253, 258, 259, 264, 276, 283, 287, 299, 300, 308, 315, 336, 336, 343, 361, 374, 378, 383, 388, 407, 452, 452, 458, 475, 483, 483, 503, 608, 609, 609, 610, 684, 686, 686, 687, 1192, 1195, 1196, 1200, 1703, 1707, 1714, 1718]}, "(0, ζ, 0)": {"ζ = 0": [0, 0, 0, 55, 82, 86, 102, 106, 116, 117, 123, 131, 138, 138, 139, 152, 167, 172, 181, 184, 188, 190, 219, 229, 241, 245, 245, 247, 248, 271, 274, 276, 290, 300, 308, 312, 313, 340, 349, 352, 353, 376, 423, 426, 428, 454, 467, 473, 511, 537, 602, 603, 607, 609, 684, 684, 684, 685, 1195, 1197, 1197, 1202, 1720, 1727, 1733, 1798], "ζ = 1/4*": [19, 24, 45, 51, 68, 98, 105, 105, 116, 117, 120, 121, 134, 136, 146, 155, 170, 172, 183, 183, 188, 193, 221, 229, 242, 243, 249, 253, 271, 272, 275, 277, 291, 306, 307, 311, 318, 337, 349, 352, 358, 373, 426, 428, 439, 460, 464, 476, 518, 543, 602, 602, 608, 609, 684, 684, 685, 685, 1191, 1195, 1202, 1202, 1721, 1725, 1757, 1801], "ζ = 1/2": [36, 36, 48, 48, 86, 86, 107, 107, 112, 112, 117, 117, 135, 135, 153, 153, 170, 170, 184, 184, 191, 191, 227, 227, 241, 241, 253, 253, 272, 272, 279, 279, 302, 302, 315, 315, 331, 331, 350, 350, 366, 366, 427, 427, 456, 456, 474, 474, 538, 538, 602, 602, 609, 609, 684, 684, 685, 685, 1196, 1196, 1200, 1200, 1723, 1723, 1791, 1791]}, "(0, 0, ζ)": {"ζ = 0": [0, 0, 0, 55, 82, 86, 102, 106, 116, 117, 123, 131, 138, 138, 139, 152, 167, 172, 181, 184, 188, 190, 219, 229, 241, 245, 245, 247, 248, 271, 274, 276, 290, 300, 308, 312, 313, 340, 349, 352, 353, 376, 423, 426, 428, 454, 467, 473, 511, 537, 602, 603, 607, 609, 684, 684, 684, 685, 1195, 1197, 1197, 1202, 1720, 1727, 1733, 1798], "ζ = 1/4*": [42, 49, 75, 82, 95, 95, 107, 110, 110, 116, 122, 126, 134, 137, 147, 148, 155, 179, 184, 184, 193, 206, 211, 221, 240, 243, 252, 258, 268, 269, 274, 289, 292, 292, 302, 319, 321, 347, 348, 353, 357, 368, 423, 426, 437, 456, 469, 476, 520, 529, 604, 605, 607, 611, 684, 684, 684, 685, 1195, 1195, 1199, 1201, 1720, 1730, 1730, 1780], "ζ = 1/2": [71, 71, 88, 88, 101, 101, 110, 110, 119, 119, 127, 127, 140, 140, 144, 144, 165, 165, 190, 190, 197, 197, 211, 211, 245, 245, 253, 253, 265, 265, 289, 289, 295, 295, 308, 308, 335, 335, 350, 350, 380, 380, 424, 424, 452, 452, 472, 472, 525, 525, 607, 607, 609, 609, 684, 684, 685, 685, 1195, 1195, 1200, 1200, 1723, 1723, 1747, 1747]}}, "density_of_states": {"bin_width_cm-1": 100, "percent_of_modes": [4, 28, 17, 15, 10, 2, 12, 0, 0, 0, 0, 5, 1, 0, 0, 0, 0, 6, 0]}, "mean_frequency_cm-1": 451, "mean_frequency_by_element_cm-1": {"Y": 161, "C": 617}, "debye_temperature_of_the_mean_frequency_K": 866, "widest_gap_cm-1": 503, "branch_groups": [{"branches": 50, "range_cm-1": [0, 545], "kinetic_energy_percent": {"C": 52, "Y": 48}}, {"branches": 4, "range_cm-1": [602, 616], "kinetic_energy_percent": {"C": 100}}, {"branches": 4, "range_cm-1": [683, 688], "kinetic_energy_percent": {"C": 99}}, {"branches": 4, "range_cm-1": [1191, 1203], "kinetic_energy_percent": {"C": 100}}, {"branches": 4, "range_cm-1": [1701, 1801], "kinetic_energy_percent": {"C": 100}}], "zero_point_energy_meV_per_atom": 83.9, "vibrational_free_energy_meV_per_atom": {"50 K": 84, "100 K": 82, "200 K": 73, "298 K": 57, "600 K": -27, "1000 K": -190}, "vibrational_entropy_J_per_K_mol_atoms": {"50 K": 1.1, "100 K": 4.7, "200 K": 12.6, "298 K": 19.2, "600 K": 33.2, "1000 K": 44.8}, "isochoric_heat_capacity_J_per_K_mol_atoms": {"50 K": 2.8, "100 K": 8.1, "200 K": 14.7, "298 K": 17.9, "600 K": 21.9, "1000 K": 23.6}, "isochoric_specific_heat_at_298_K_J_per_g_K": 0.448, "mean_on_site_force_constant_N_per_m": {"Y": 162, "C": 411}, "rms_displacement_along_one_axis_at_298_K_Å": {"Y": 0.071, "C": 0.079}, "rms_displacement_along_one_axis_at_0_K_Å": {"Y": 0.037, "C": 0.058}, "rms_displacement_by_axis_at_298_K_Å": {"Y": {"a": 0.071, "b": 0.071, "c": 0.071}, "C": {"a": 0.082, "b": 0.071, "c": 0.083}}}, "ground_state": {"method": "r²SCAN", "program": "dft", "energy_above_hull_meV_per_atom": 0, "magnetic_order": "none"}, "notes_on_the_results": {"notes": ["The zone's boundary is listed only where a wave doubles the cell. The softest mode there has 84% of its kinetic energy on Y and 16% on C, and moves the atoms mostly along c.", "It's calculated as a metal, without LO–TO splitting, so if the real crystal has a gap, the top of each band of modes may be too low.", "The remaining notes are on the crystal's structure and ground state.", "The ground state's bands, in r²SCAN, touch or overlap only slightly, and that functional can close a real gap."]}, "run_times": {"this_property": ["r²SCAN single point, 244 runs: from 16 s (22 atoms, 224 k-points) to 3.3 min (44 atoms, 320 k-points) on 16 vCPUs, summing to 5.6 h.", "phonopy, phonon spectrum and thermal properties from given force constants (22 atoms): 4 s on 4 vCPUs (AMD EPYC).", "phonopy, phonon density of states from given force constants (22 atoms): 2 s on 4 vCPUs (AMD EPYC).", "phonopy, phonon dispersion from given force constants (22 atoms): 2 s on 4 vCPUs (AMD EPYC).", "Together these used 89 vCPU-hours."]}}